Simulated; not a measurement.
{"formula": "C14H14Cl2CuN2O", "space_group": "P2_1", "property": "magnetic ground state among collinear orders", "method": {"name": "r²SCAN+rVV10", "program": "dft", "known_error": "On insulators without a U in our tests, it told rightly whether a magnet has a net moment or is an antiferromagnet in 124 of 135, missed measured ordered moments by 0.4 μB on average, and gave an order to 9 of 22 that really have none. Its competing phases and elements may have used any of our builds. Put on one zero, their energies agreed within 0.13 meV per atom in nine of ten, but about one magnetic run in fifty ended in another state."}, "notes": ["The moments are spins alone, and a site's is that within a sphere whose radius is about 0.4 of its atom's shortest bond.", "A label such as N2 counts that element's sites, in the structure's order.", "r²SCAN binds monovalent Cu in oxides too weakly against divalent Cu and the metal, by about 0.1 eV for each Cu atom in our test against measurement. So it makes Cu₂O unstable against CuO and Cu, though the real one is stable. r²SCAN binds monovalent Cu in halides too weakly against divalent Cu and the metal, by 0.3 to 0.5 eV for each Cu atom in our tests against measurement. So it makes the real CuCl, CuBr and CuI unstable, and halides with less Cu too stable.", "Without a U, the gap in r²SCAN+rVV10 of a compound with moments on an open d shell can be several times too narrow."], "caution": "Some of these results are doubtful; see the notes after them.", "structure": {"cell": {"a": 9.326, "b": 7.923, "c": 9.724, "beta": 104.88}, "sites": [["N", "2a", 0.1479, -0.0011, 0.3863], ["N", "2a", 0.1863, 0.0732, 0.1261], ["H", "2a", 0.0204, 0.3924, 0.3593], ["H", "2a", 0.1154, 0.1656, 0.7802], ["H", "2a", 0.1455, 0.6519, 0.1982], ["H", "2a", 0.2447, 0.4441, 0.5544], ["H", "2a", 0.2416, 0.884, 0.7272], ["H", "2a", 0.3176, 0.5997, 0.0455], ["H", "2a", 0.3338, 0.0425, 0.6533], ["H", "2a", 0.3539, 0.5234, 0.8077], ["H", "2a", 0.34, 0.8316, 0.5998], ["H", "2a", 0.3742, 0.1754, 0.8898], ["H", "2a", 0.4195, -0.0034, 0.0031], ["H", "2a", 0.4314, 0.2011, 0.0771], ["H", "2a", 0.448, 0.499, 0.4688], ["H", "2a", 0.4917, 0.6864, 0.4571], ["Cu", "2a", 0.3408, 0.0712, 0.3074], ["C", "2a", 0.0102, 0.4314, 0.4632], ["C", "2a", 0.0257, 0.0233, 0.278], ["C", "2a", 0.046, 0.0634, 0.1405], ["C", "2a", 0.052, 0.6289, 0.1075], ["C", "2a", 0.0788, 0.5908, 0.975], ["C", "2a", 0.0916, 0.1359, 0.8808], ["C", "2a", 0.12, 0.5081, 0.7062], ["C", "2a", 0.1351, 0.4599, 0.5714], ["C", "2a", 0.1318, 0.9536, 0.5134], ["C", "2a", 0.2113, 0.1088, 0.0004], ["C", "2a", 0.2244, 0.578, 0.9544], ["C", "2a", 0.244, 0.5374, 0.8245], ["C", "2a", 0.2688, 0.9263, 0.6303], ["C", "2a", 0.3677, 0.1215, 0.9909], ["O", "2a", 0.4891, 0.5978, 0.5274], ["Cl", "2a", 0.3228, 0.3618, 0.3011], ["Cl", "2a", 0.4447, 0.818, 0.2644]], "relaxed_in": "r²SCAN+rVV10", "starting_structure": "a measured one from the Crystallography Open Database"}, "values": {"magnetic_order": "antiferromagnetic", "kind_of_order_is_decided_in_this_method": true, "net_moment_μB_per_formula_unit": 0.0, "site_moments_μB": {"N2": [0.07, -0.07], "Cu": [0.64, -0.64], "Cl1": [0.06, -0.06], "Cl2": [0.06, -0.06]}, "list_of_orders": [{"order": "spins opposed in all of the Cu–Cu pairs at 5.73 Å, none at 8.33 Å and all at 8.50 Å", "energy_meV_per_magnetic_atom": -2.7}, {"order": "the ground state's order (spins opposed in all of the Cu–Cu pairs at 5.73 Å, all at 8.33 Å and all at 8.50 Å)", "energy_meV_per_magnetic_atom": -2.7}, {"order": "spins opposed in all of the Cu–Cu pairs at 5.73 Å, none at 8.33 Å and none at 8.50 Å", "energy_meV_per_magnetic_atom": -2.6}, {"order": "spins opposed in all of the Cu–Cu pairs at 5.73 Å, all at 8.33 Å and none at 8.50 Å", "energy_meV_per_magnetic_atom": -2.6}, {"order": "parallel spins", "energy_meV_per_magnetic_atom": 0}]}, "ground_state": {"method": "r²SCAN+rVV10", "program": "dft", "energy_above_hull_meV_per_atom": 173}, "notes_on_the_results": {"notes": ["By their coarse meshes of k-points, the list's energies can be several meV off.", "Spins are opposed in all of the Cu–Cu pairs at 5.73 Å and in none at 7.92 Å. The spins form alternating (010) layers, 4.0 Å apart.", "This is the lowest state found from ten collinear starts. The list's distances and energies, per Cu, are from rougher runs with fewer k-points, on the structure relaxed from parallel spins. With the full k-points, and relaxed only where that promised a gain, this state lies 2.7 meV per Cu below parallel spins. Relaxing this order promised next to no gain, so its structure is the one to which the parallel start relaxed. The list leaves out further states, from −1.7 up."]}}